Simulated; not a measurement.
{"formula": "Cs2CeAg2Te4", "space_group": "C2/m", "property": "electric field gradients and quadrupole couplings", "method": {"name": "r²SCAN+rVV10", "program": "dft", "known_error": "In our tests on 74 crystals, 83 quadrupole couplings of various elements lay typically 10% from the measured ones, and within 25% four times in five, though small ones can be far off."}, "notes": ["The gradients are for atoms at rest. Vzz is the tensor's principal value of largest size. A coupling is the size of eQVzz/h, for the isotope's tabulated quadrupole moment Q (Stone, IAEA, INDC(NDS)-0833, 2021). A site's number counts its element's sites in the structure's order.", "Spin–orbit coupling is left out, which can move the gradients at and beside Ce and Te. In our tests it moved some heavy elements' by next to nothing, and Bi's in Bi₂Se₃ by over half.", "The remaining notes are on the crystal's structure and ground state.", "r²SCAN leaves the 4f electron of trivalent Ce at the Fermi level, which can make an insulator a metal. A partly filled 4f shell has several states in r²SCAN, and a calculation can end in one that is up to 0.1 eV per atom above the lowest.", "The ground state's two gaps alone don't show whether spin–orbit coupling has inverted the bands.", "r²SCAN+rVV10 puts Cu's and Ag's filled d levels too high, so such a compound's gap is typically 0.6 to 1.1 eV too narrow, and can close."], "caution": "Some of these results are doubtful; see the notes after them.", "structure": {"cell": {"a": 16.481, "b": 4.555, "c": 8.912, "beta": 108.51}, "sites": [["Cs", "4i", 0.1348, 0, 0.5683], ["Ag", "4i", 0.3185, 0, 0.0155], ["Ce", "2a", 0, 0, 0], ["Te", "4i", 0.1935, 0, 0.1808], ["Te", "4i", 0.486, 0, 0.2298]], "relaxed_in": "r²SCAN+rVV10", "starting_structure": "a calculated one from the Alexandria database"}, "values": {"sites": {"Cs": {"Vzz_1e21_V_per_m2": -4.73, "asymmetry": 0.06, "Vzz_axis": "at 55° to its shortest bond (to Te)", "isotope": "133Cs", "quadrupole_coupling_size_MHz": 0.392, "highest_NQR_line_MHz": 0.084}, "Ag": {"Vzz_1e21_V_per_m2": -1.16, "asymmetry": 0.38}, "Ce": {"Vzz_1e21_V_per_m2": null}, "Te1": {"Vzz_1e21_V_per_m2": -14.6, "asymmetry": 0.64}, "Te2": {"Vzz_1e21_V_per_m2": 10.5, "asymmetry": 0.17}}}, "ground_state": {"method": "r²SCAN+rVV10", "program": "dft", "energy_above_hull_meV_per_atom": 0, "magnetic_order": "none"}, "notes_on_the_results": {"notes": ["In 10²¹ V/m², Vzz comes out as −6.68 (asymmetry 0.95) at Ce. That isn't given as a value, since the f shell may be partly filled, and this calculation can't be relied on for which of its orbitals are filled.", "Where the asymmetry is near 1, Vzz's sign and axis say little.", "The remaining notes are on the crystal's structure and ground state.", "Its Ce comes out tetravalent, with no moment, which is doubtful in a compound without N, O, F or Cl: in our tests Ce was trivalent in all 30 such compounds that had a gap and a measured structure, though most of their formulas ask for that. So the real crystal, if it exists, may have moments on Ce, and then a narrower gap or none, whatever the method's usual error."]}, "run_times": {"this_property": ["r²SCAN+rVV10 single point with electric field gradients (9 atoms, 135 k-points): 27 s on 16 vCPUs (Intel Xeon)."]}}